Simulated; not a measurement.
{"formula": "Ba2BiSbO6", "space_group": "R-3", "property": "point defect", "of": {"defect": "Bi on Ba's site"}, "method": {"name": "r²SCAN supercell at one k-point, searched from several starting structures in PBEsol, relaxed in VASP, given its energies by single points in our DFT code, corrected for its size, and set against HSE06's band edges", "program": "VASP 6.6.1 for the supercells' structures, with our DFT code for their energies, our DFT code for the band edges and the permittivity, and pydefect 0.10.1 for the correction", "known_error": "This sort of defect wasn't checked systematically, but donors' levels deeper than 0.1 eV were 0.4 eV from measured ones on average, and anion vacancies' 0.6 eV; formation energies were 0.5 eV off for Schottky and Frenkel pairs, nearly all in halides, and a like calculation of neutral oxygen vacancies was 0.8 eV off. All those tests but the oxygen vacancies' had VASP's energies for the supercells, and not our DFT code's. The cells weren't relaxed again in our DFT code, which would usually change the energies only slightly. A capture's relaxation and emission peak are more sensitive to that."}, "notes": ["Charges from +3 to +1 were calculated, in a supercell of 60 atoms whose images lie 10.4 Å apart. There, at one mean-value k-point, away from Γ, VASP relaxed ten defect structures with PBEsol, and then, with r²SCAN, the best at each charge that the defect held. A relaxation stops, often at its first step in the second functional, once it is predicted to gain under 4 meV more in the first or 8 meV in the second, and that gain is counted. One that runs out of steps may have up to 50 meV left. The size correction (after Kumagai and Oba) uses a static permittivity of 29 to 35 by axis.", "Only the nearest neighbours are listed, so longer bonds may be left out. In such a compound of Bi, HSE06's gap may be too wide as well as too narrow, and the levels' depths err with it. The edges' error also passes into the formation energies of charged states, and of those with a shallow or localised carrier.", "The remaining notes are on the crystal's structure and ground state.", "With spin–orbit coupling a gap in r²SCAN is usually too narrow, so it needn't be nearer the real one than the gap without."], "caution": "Some of these results are doubtful; see the notes after them.", "structure": {"cell": {"a": 6.08, "c": 14.73}, "sites": [["Ba", "6c", 0, 0, 0.251], ["Bi", "3a", 0, 0, 0], ["Sb", "3b", 0, 0, 0.5], ["O", "18f", 0.027, 0.4679, 0.2448]], "relaxed_in": "r²SCAN", "starting_structure": "a measured one from the Crystallography Open Database"}, "values": {"host_band_gap_eV": 2.87, "stable_charges": [1, 0], "further_charges_may_be_stable": true, "transition_levels": [{"charges": "+1/0", "above_valence_band_eV": 1.91, "below_conduction_band_eV": 0.96, "kind": "electron localised at the defect"}], "formation_energy_with_fermi_level_at_valence_band_top_eV": {"+1": -0.42, "0": 1.49}, "formation_energy_with_fermi_level_in_mid_gap_eV": 1.01, "growth_for_these_energies": {"favours_the_defect": "most", "chemical_potentials_from_elements_at_0_K_eV": {"Bi": 0.0, "Ba": -4.4}, "in_equilibrium_with": ["elemental Bi", "solid BaSb₂O₆ from the Materials Project", "solid Bi₂O₃ from the Materials Project"]}, "opposite_growth": {"chemical_potentials_from_elements_at_0_K_eV": {"Bi": -2.05, "Ba": -4.64}, "in_equilibrium_with": ["O₂ gas at 1000 K and 1 bar", "solid Ba₃Bi₂O₇ (structure by analogy)", "solid Ba₅Sb₂O₁₀ (structure by analogy)"], "adds_to_formation_energy_eV": 1.81}, "unpaired_electrons": {"+1": 0, "0": 1}, "capture_of_a_carrier": {"charge_before": 0, "captures": "hole", "zero_phonon_line_eV": 1.91, "relaxation_energy_eV": 1.44, "mean_phonon_energy_meV": 32, "huang_rhys_factor": 45.8, "classical_barrier_to_nonradiative_capture_eV": 0.04, "emission_peak_if_radiative_eV": null, "emission_width_at_300_K_eV": null}}, "ground_state": {"method": "r²SCAN", "program": "our DFT code", "energy_above_hull_meV_per_atom": 0, "magnetic_order": "none"}, "notes_on_the_results": {"notes": ["Aligned by the mean electrostatic potential, HSE06's valence-band top lies 0.41 eV below r²SCAN's, and its conduction-band bottom 0.14 eV above r²SCAN's, whose gap is 2.31 eV with the supercell's settings. These values leave out spin–orbit coupling, which narrows the ground state's gap by 0.27 eV. Unless it is said below, a deep level stays put while those edges move, so its depth changes by that edge's shift.", "The formation energies and levels are from single points in our DFT code with r²SCAN, at the same k-point, on the structures that VASP relaxed: the perfect cell's and the defect's at a charge of +1, and also as the trapped electron distorts it. The elements' energies are our DFT code's too, as the chemical potentials are. The structures, the spins, the orbitals that decide which states count and the relaxation that follows a capture are VASP's. So are r²SCAN's own gap and band edges above.", "At the level (+1/0) the electron is localised on a single Bi (one with 6 O neighbours). Its energy is taken from the orbital that it fills, in the distorted cell with that orbital empty, since r²SCAN would spread it out, and moves with the conduction-band bottom from r²SCAN to HSE06. It isn't known whether the defect can turn negative, since no starting structure put a second electron into the first one's distortion.", "At a charge of +1, it has 9 O at 2.32 to 3.44 Å, where Ba had 12 O at 2.77 to 3.32 Å (of which 3 O are now 3.62 to 3.66 Å away), and lies 0.5 Å off the site. At a charge of 0 the defect has the localised electron. 62% of its orbital is on one Bi, with 8% on one O nearby. The Bi's 6 bonds to O, of 2.32 to 2.63 Å, change by between −0.13 and +0.72 Å. The Bi moves 0.21 Å relative to those neighbours.", "At a charge of 0 the defect can capture a hole from the valence-band top, which frees 1.91 eV. The atoms then move, by 6.8 amu^½ Å in mass-weighted distance, and give 1.44 eV to phonons, so the emission peaks at 0.46 eV. Of that relaxation, 0.34 eV is the correction for the cell's size, mostly for the ions' polarisation beyond it. The motion and its forces are only those within the cell. By the forces that set off that motion, the phonons' mean energy is 32 meV, and so the Huang–Rhys factor is 46. That makes the band 0.50 eV wide at half its height in the cold, and 0.68 eV at 300 K. The two states' parabolas cross 0.04 eV up, which is the classical barrier to capture without light. Any error in HSE06's gap passes into these energies. Stiff modes rule the phonons' mean energy, so the Huang–Rhys factor is a lower bound. By these energies so much of what the capture frees goes to phonons that it would hardly give light, so its peak and width are only for information. In our tests in GaN, this method's emission peaks were 0.15 to 0.9 eV too low.", "No run was made at a negative charge, since the search stops where PBEsol shows no level of the defect's own for more electrons, so such a state isn't ruled out.", "O₂ is taken as no richer than at 1000 K and 1 bar, and all else is at 0 K. With the Fermi level less than 0.42 eV above the valence-band top its energy is below zero, so it would form until it had pushed the Fermi level back.", "The remaining notes are on the crystal's structure and ground state.", "Without spin–orbit coupling, a wide gap in r²SCAN of an oxide of Bi is typically within about 10% of the measured edge of absorption."]}, "run_times": {"this_property": ["Our DFT code, r²SCAN single point (10 atoms, 4×4×4 k-mesh): 6 s on 4 vCPUs (AMD EPYC).", "Our DFT code, HSE06 single point with band energies (10 atoms, 4×4×4 k-mesh, bands at 2 k-points): 34 s on 16 vCPUs (AMD EPYC).", "Our DFT code, r²SCAN single point with band energies (10 atoms, 5×5×5 k-mesh, bands at 4 k-points): 9 s on 4 vCPUs (AMD EPYC).", "Our DFT code, r²SCAN DFPT Γ-point phonons, permittivity and Born charges with their ground state (10 atoms, 4×4×4 k-mesh, further k-points of its own for the field's response): 26 s on 16 vCPUs (AMD EPYC).", "pydefect, finite-size charge corrections, 18 runs: 2 to 3 s each on 4 vCPUs (AMD EPYC), summing to 41 s.", "Our DFT code, r²SCAN single point, 3 runs (60 atoms, 1 k-point): from 12 s to 62 s (charged cell) on 4 vCPUs (Intel Xeon), summing to 1.9 min.", "Our DFT code, r²SCAN single point with band energies (10 atoms, 5×5×5 k-mesh, bands at 16 k-points): 17 s on 4 vCPUs (Intel Xeon).", "Its runs, timed or not, include those on the perfect crystal, and any on an element, but not those behind its hull of competing phases."]}}